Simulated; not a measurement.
{"formula": "Sr3Ni3Ga8", "space_group": "Immm", "property": "electric field gradients and quadrupole couplings", "method": {"name": "r²SCAN", "program": "dft", "known_error": "In our tests on 74 crystals, 83 quadrupole couplings of various elements lay typically 10% from the measured ones, and within 25% four times in five, though small ones can be far off."}, "notes": ["The gradients are for atoms at rest. Vzz is the tensor's principal value of largest size. A coupling is the size of eQVzz/h, for the isotope's tabulated quadrupole moment Q (Stone, IAEA, INDC(NDS)-0833, 2021). A site's number counts its element's sites in the structure's order."], "caution": "Some of these results are doubtful; see the notes after them.", "structure": {"cell": {"a": 4.23, "b": 10.417, "c": 12.285}, "sites": [["Sr", "2a", 0, 0, 0], ["Sr", "4i", 0, 0, 0.3175], ["Ni", "2d", 0.5, 0, 0.5], ["Ni", "4h", 0, 0.2305, 0.5], ["Ga", "8l", 0, 0.2956, 0.1086], ["Ga", "8l", 0, 0.3382, 0.3273]], "relaxed_in": "r²SCAN", "starting_structure": "a calculated one from the Alexandria database"}, "values": {"sites": {"Sr1": {"Vzz_1e21_V_per_m2": -5.27, "asymmetry": 0.06, "isotope": "87Sr", "quadrupole_coupling_size_MHz": 38.9, "highest_NQR_line_MHz": 6.48}, "Sr2": {"Vzz_1e21_V_per_m2": -3.49, "asymmetry": 0.53, "isotope": "87Sr", "quadrupole_coupling_size_MHz": 25.7, "highest_NQR_line_MHz": 4.19}, "Ni1": {"Vzz_1e21_V_per_m2": null}, "Ni2": {"Vzz_1e21_V_per_m2": null}, "Ga1": {"Vzz_1e21_V_per_m2": -3.38, "asymmetry": 0.87, "Vzz_axis": "along a", "isotope": "69Ga", "quadrupole_coupling_size_MHz": 14.0, "highest_NQR_line_MHz": 7.83}, "Ga2": {"Vzz_1e21_V_per_m2": -9.03, "asymmetry": 0.59, "Vzz_axis": "towards a neighbouring Ni", "isotope": "69Ga", "quadrupole_coupling_size_MHz": 37.3, "highest_NQR_line_MHz": 19.7}}}, "ground_state": {"method": "r²SCAN", "program": "dft", "energy_above_hull_meV_per_atom": 120, "magnetic_order": "none"}, "notes_on_the_results": {"notes": ["In 10²¹ V/m², Vzz comes out as −0.39 (asymmetry 0.52) at Ni1 and −0.17 (asymmetry 0.13) at Ni2. That isn't given as a value, since it changes much with the k-points.", "By Löwdin's projections, Ga1's p orbital along the axis of Vzz holds 0.82 electrons, and the two across it 0.77 each on average; Ga2's p orbital along the axis of Vzz holds 0.80 electrons, and the two across it 0.65 each on average. These counts move charge from anions to cations, so they compare only between sites with like neighbours, and to about 0.03 electron. In our tests an imbalance of under 0.2 electron followed the gradient poorly.", "At Sr1 and Sr2, a coarser mesh of k-points may change the gradient by up to a quarter, or by 0.04 × 10²¹ V/m² where it is small.", "Where the asymmetry is near 1, Vzz's sign and axis say little."]}, "run_times": {"this_property": ["r²SCAN single point with electric field gradients, 2 runs (14 atoms): 24 s (324 k-points) and 39 s (768 k-points) on 16 vCPUs (Intel Xeon).", "r²SCAN single point (14 atoms, 324 k-points): 13 s on 16 vCPUs (AMD EPYC).", "Together these used 20 vCPU-minutes."]}}